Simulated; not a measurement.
{"formula": "AlTeS3", "space_group": "P2_1/c", "property": "relaxed structure and formation energy", "method": {"name": "r²SCAN+rVV10", "program": "dft", "known_error": "On crystals of molecules or chains in our tests, it missed measured formation enthalpies by 0.07 eV per atom and volumes by 3% on average. Its competing phases and elements may have used any of our builds. Put on one zero, their energies agreed within 0.13 meV per atom in nine of ten, but about one magnetic run in fifty ended in another state."}, "notes": ["The values with spin–orbit coupling rest on a further run, with no atom moved. All the others leave it out.", "The hull is built from a list of measured and predicted phases of these elements, in the same method. Most of those were relaxed by a learned potential and then loosely by DFT, which in a few left the potential's cell as it was.", "A label such as S1 counts that element's sites, in the structure's order.", "The formation energy is relative to fcc Al, trigonal Te and orthorhombic S₈.", "Our list of phases has no other structure of this formula, so none was compared."], "caution": "Some of these results are doubtful; see the notes after them.", "values": {"formation_energy_eV_per_atom": -0.563, "energy_above_hull_meV_per_atom": 67, "cohesive_energy_eV_per_atom": 3.66, "band_gap_eV": 0.46, "gap_is_direct": false, "least_direct_gap_eV": 0.48, "density_g_per_cm3": 3.33, "volume_Å3_per_atom": 25.02, "magnetic_order": "none", "formation_energy_with_spin_orbit_eV_per_atom": -0.559, "band_gap_with_spin_orbit_eV": 0.44, "least_direct_gap_with_spin_orbit_eV": 0.45, "dimensions_of_bonding": 1, "is_polar": false, "nearest_neighbours_Å": {"Al–S": 2.2, "Te–S": 2.38}, "neighbours": {"Al": "4 S at 2.20 to 2.29 Å [AlS₄ tetrahedron, angles 102 to 116°]", "Te": "2 S at 2.38 and 2.39 Å (101° apart)", "S1": "2 Al at 2.20 and 2.22 Å (103° apart)", "S2": "1 Al at 2.28 Å and 1 Te at 2.39 Å (Al–S–Te 108°)", "S3": "1 Al at 2.29 Å and 1 Te at 2.38 Å (Al–S–Te 104°)"}, "shortest_distances_of_other_pairs_Å": {"Al–Al": 3.47}, "lowest_mixture_of_other_formulas": [{"formula": "Al2S3", "space_group": "I4_1/amd", "share_of_atoms": 0.5, "formation_energy_eV_per_atom": -1.26, "structure_is_from": "the Materials Project"}, {"formula": "S", "share_of_atoms": 0.3}, {"formula": "Te", "share_of_atoms": 0.2}], "energy_above_that_mixture_meV_per_atom": 67}, "structure": {"cell": {"a": 6.879, "b": 11.787, "c": 6.838, "beta": 115.53}, "sites": [["Al", "4e", 0.0996, 0.2252, 0.4592], ["Te", "4e", 0.2455, 0.5145, 0.6794], ["S", "4e", 0.1209, 0.7399, 0.8814], ["S", "4e", 0.2486, 0.0487, 0.5126], ["S", "4e", 0.381, 0.1494, 0.0758]], "relaxed_in": "r²SCAN+rVV10", "before_relaxation": {"source": "a calculated one from the Alexandria database", "space_group": "P2_1/c", "cell": {"a": 7.065, "b": 11.684, "c": 7.031, "beta": 108.74}, "sites": [["Al", "4e", 0.1275, 0.2335, 0.4797], ["Te", "4e", 0.2865, 0.5162, 0.7207], ["S", "4e", 0.0752, 0.7463, 0.835], ["S", "4e", 0.2697, 0.0493, 0.5319], ["S", "4e", 0.4013, 0.1506, 0.0876]]}}, "notes_on_the_results": {"notes": ["DFT reaches this structure both by itself and after a learned potential has taken the relaxation's first steps. No distortion of lower symmetry was looked for, except any that an order of spins or orbitals brings, so the crystal may be unstable against one.", "With a gap as narrow as this crystal's, r²SCAN+rVV10 can put the wrong valley lowest, as it does in Ge.", "Through its 4 S, Al shares corners with 2 Al (Al–S–Al 103°). That count leaves out Te.", "The strongest bonds, judged by their lengths, form chains, and the shortest contact between those is Te–S at 3.22 Å.", "No moments survive from a start with parallel spins.", "The band gap is indirect, from a point near k = (0.35, 0.31, −0.35) to a point near k = (0.19, 0, −0.2). At their nearest, the two edges' k-points lie 0.24 Å⁻¹ apart. The least direct gap lies at a point near k = (0.29, 0.1, −0.3). Here k is in the reciprocal axes of the conventional cell.", "In r²SCAN+rVV10, a gap as narrow as this crystal's is often half the real one, or less."]}, "run_times": {"relaxation_and_ground_state": ["The learned potential PET-MAD, first guess at the structure, which DFT may not use (20 atoms): 14 s on 4 vCPUs (AMD EPYC).", "r²SCAN+rVV10 single point, 2 runs (20 atoms, 18 k-points, spin-polarised): 11 s each on 16 vCPUs (AMD EPYC).", "r²SCAN+rVV10 single point (20 atoms, 32 k-points): 16 s on 4 vCPUs (AMD EPYC).", "r²SCAN+rVV10 relaxation, 6 runs (20 atoms): from 13 s (18 k-points, 7 steps) to 30 s (48 k-points, 9 steps) on 16 vCPUs (AMD EPYC), summing to 2.2 min.", "r²SCAN+rVV10 single point with band energies, 4 runs (20 atoms, 48 k-points): from 7 s (bands at 27 k-points) to 16 s (bands at 88 k-points) on 16 vCPUs (AMD EPYC), summing to 44 s.", "r²SCAN+rVV10+SOC single point with band energies (20 atoms, 32 k-points, bands at 13 k-points): 19 s on 16 vCPUs (AMD EPYC).", "Together these used 60 vCPU-minutes."]}}